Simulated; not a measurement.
{"formula": "LaMg2NbN4", "space_group": "Pmn2_1", "property": "point defect", "of": {"defect": "La on Mg's site"}, "method": {"name": "DD-RSH-CAM supercell at one k-point, with the atoms held where r²SCAN left them after a search in PBEsol, and corrected for its size", "program": "VASP 6.6.1, with our DFT code for the band gap and the permittivities, and pydefect 0.10.1 for the correction"}, "notes": ["Charges from +1 to −3 were calculated, in a supercell of 64 atoms whose images lie 10.9 Å apart. There, at one mean-value k-point, away from Γ, VASP relaxed 20 defect structures with PBEsol, and then, with r²SCAN, the best at each charge that the defect held. A relaxation stops, often at its first step in the second functional, once it is predicted to gain under 4 meV more in the first or 8 meV in the second, and that gain is counted. One that runs out of steps may have up to 50 meV left. The size correction (after Kumagai and Oba) uses a static permittivity of 11.6 to 15.5 by axis.", "VASP then ran DD-RSH-CAM on four of the defect's structures and on the perfect cell, with the atoms held. Those are the states that were stable in r²SCAN or might become so, with any other spin that lay lowest in PBEsol but that neither of the two could hold, and the hybrid hasn't tested any other charge. The valence-band top is the perfect cell's highest level, moved by r²SCAN's step from its k-point to the true top, and the gap of 4.0 eV is DD-RSH-CAM's by our DFT code. DD-RSH-CAM's share of exact exchange falls from 100% at short range to 18% at long range, which is the inverse of the crystal's electronic permittivity, and is half way between at 0.4 Å. Where a band edge is made of d levels whose shell isn't full, DD-RSH-CAM's gap can be far too wide: by 1 to 3 eV in the monoxides from MnO to NiO (Liu et al., 2020, J. Phys.: Condens. Matter 32, 015502). In our tests it is 0.7 eV too wide in TiO₂, whose shell is empty, and in LiCoO₂, whose cobalt has no moment, it is 6.5 eV where HSE06 gives 4.2.", "The remaining notes are on the crystal's structure and ground state.", "The gap in r²SCAN is typically 20 to 30% too narrow, by our tests."], "caution": "Some of these results are doubtful; see the notes after them.", "structure": {"cell": {"a": 7.4, "b": 5.938, "c": 5.465}, "sites": [["La", "2a", 0, 0.1776, 0], ["Mg", "4b", 0.2493, 0.3316, 0.4846], ["Nb", "2a", 0, 0.8056, 0.4797], ["N", "2a", 0, 0.1352, 0.5322], ["N", "2a", 0, 0.786, 0.1245], ["N", "4b", 0.2162, 0.6608, 0.6055]], "relaxed_in": "r²SCAN", "starting_structure": "a calculated one from the Alexandria database"}, "values": {"stable_charges": null, "transition_levels": null}, "ground_state": {"method": "r²SCAN", "program": "our DFT code", "energy_above_hull_meV_per_atom": 10, "magnetic_order": "none"}, "notes_on_the_results": {"notes": ["Its levels in DD-RSH-CAM aren't settled, since at a charge of −2 a carrier has a wide orbital, which in so small a cell gains up to 0.3 eV too much by exchange with itself.", "Counting from the valence-band top, the study from r²SCAN's energies, in HSE06's gap of 3.5 eV, has (+1/0) not settled.", "These further numbers aren't settled. By DD-RSH-CAM's own states, at +1, 0, −2 and −3, (+1/0) lies 0.45 eV below the conduction-band bottom, and (0/−2) lies 0.02 eV below the conduction-band bottom. The energy of an electron in a wide orbital depends on the cell. At its one k-point, the perfect crystal's lowest empty level lies 0.42 eV above the conduction-band bottom, and the electron gains up to 0.32 eV by exchange with itself."], "on_the_method": {"known_error": "This sort of defect wasn't checked systematically, but donors' levels deeper than 0.1 eV were 0.4 eV from measured ones on average, and anion vacancies' 0.2 eV."}}, "run_times": {"this_property": ["Our DFT code, r²SCAN DFPT permittivity and Born charges with their ground state (16 atoms, 36 k-points, further k-points of its own for the field's response): 18 s on 16 vCPUs (AMD EPYC).", "Our DFT code, RPA@r²SCAN dielectric matrix at one q-point with its ground state (16 atoms, 2 k-points, 1,002 empty bands, 150 eV screening cutoff): 22 s on 16 vCPUs (Intel Xeon).", "Our DFT code, DD-RSH-CAM single point (16 atoms, 54 k-points): 82 s on 16 vCPUs (Intel Xeon).", "Our DFT code, DD-RSH-CAM's screened stand-in single point with band energies (16 atoms, 54 k-points, bands at 2 k-points): 2.3 min on 16 vCPUs (AMD EPYC).", "Our DFT code, r²SCAN single point (16 atoms, 36 k-points): 10 s on 4 vCPUs (AMD EPYC).", "Our DFT code, HSE06 single point with band energies (16 atoms, 54 k-points, bands at 2 k-points): 1.7 min on 16 vCPUs (Intel Xeon).", "Our DFT code, r²SCAN single point with band energies (16 atoms, 72 k-points, bands at 4 k-points): 28 s on 4 vCPUs (Intel Xeon).", "Our DFT code, r²SCAN DFPT Γ-point phonons, permittivity and Born charges with their ground state (16 atoms, 36 k-points, further k-points of its own for the field's response): 41 s on 16 vCPUs (Intel Xeon).", "pydefect, finite-size charge corrections, 32 runs: 2 to 4 s each on 4 vCPUs, summing to 82 s.", "Its runs, timed or not, include those on the perfect crystal, and the semilocal search for the defect's structures."]}}